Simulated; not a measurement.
{"formula": "ScGeSe3", "space_group": "Cmc2_1", "property": "band gap", "method": {"name": "HSE06, without phonons or spin–orbit coupling", "program": "dft", "known_error": "In our tests HSE06 closed several narrow gaps, of up to 0.3 eV, and an optical one of 0.75 eV. A zero can also be false where the real crystal has a lower symmetry."}, "notes": ["The calculation keeps the crystal's symmetry, so it could miss a gap that needs orbitals or charges to order, or atoms to pair."], "structure": {"cell": {"a": 3.769, "b": 18.929, "c": 6.71}, "sites": [["Sc", "4a", 0, 0.1675, 0], ["Ge", "4a", 0, 0.3552, -0.0037], ["Se", "4a", 0, 0.0808, 0.328], ["Se", "4a", 0, 0.252, 0.6777], ["Se", "4a", 0, 0.4113, 0.3296]], "relaxed_in": "r²SCAN+rVV10", "starting_structure": "a calculated one from the Alexandria database"}, "values": {"band_gap_eV": 0.0}, "ground_state": {"method": "r²SCAN+rVV10", "program": "dft", "energy_above_hull_meV_per_atom": 99, "band_gap_eV": 0.0, "magnetic_order": "none"}, "run_times": {"this_property": ["HSE06 single point with band energies (10 atoms, 80 k-points, bands at 5 k-points): 2.4 min on 16 vCPUs (AMD EPYC)."]}}